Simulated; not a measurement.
{"formula": "La3Au", "space_group": "Pnma", "property": "relaxed structure and formation energy", "method": {"name": "r²SCAN", "program": "our DFT code", "known_error": "On alloys and other crystals with few anions or none in our tests, it missed measured formation enthalpies by 0.05 eV per atom and volumes by 1.5% on average. Its competing phases and elements may have used any of our builds. Put on one zero, their energies agreed within 0.13 meV per atom in nine of ten, but about one magnetic run in fifty ended in another state."}, "notes": ["A learned potential took the relaxation's first steps, and DFT finished it. No distortion of lower symmetry was looked for, except any that an order of spins or orbitals brings, so the crystal may be unstable against one.", "The values with spin–orbit coupling rest on a further run, with no atom moved and the spins started along c. All the others leave it out. In our tests on six compounds, our DFT code and VASP differed by 0.01 eV per atom on average in the coupling's effect on the formation energy.", "The hull is built from a list of measured and predicted phases of these elements, in the same method. Most of those were relaxed by a learned potential and then loosely by DFT, which in a few left the potential's cell as it was.", "In our tests the cohesive energies of 22 transition metals missed by 0.4 eV per atom on average, and a compound carries its elements' errors in proportion.", "The states at the Fermi level are averaged over about 0.1 eV.", "A label such as La1 counts that element's sites, in the structure's order.", "The formation energy is relative to double hcp La and fcc Au."], "caution": "Some of these results are doubtful; see the notes after them.", "structure": {"cell": {"a": 7.386, "b": 10.58, "c": 6.918}, "sites": [["La", "4c", 0.0168, 0.25, 0.1409], ["La", "8d", 0.185, 0.0582, 0.6751], ["Au", "4c", 0.3882, 0.25, 0.9307]], "relaxed_in": "r²SCAN", "before_relaxation": {"source": "a calculated one from the Alexandria database", "space_group": "Pnma", "cell": {"a": 7.348, "b": 10.632, "c": 6.776}, "sites": [["La", "4c", 0.0188, 0.25, 0.1408], ["La", "8d", 0.1917, 0.0523, 0.665], ["Au", "4c", 0.3908, 0.25, 0.9175]]}}, "values": {"formation_energy_eV_per_atom": -0.457, "energy_above_hull_meV_per_atom": 17, "cohesive_energy_eV_per_atom": 4.26, "band_gap_eV": 0.0, "states_at_fermi_level_per_eV_per_atom": 0.91, "unenhanced_sommerfeld_coefficient_mJ_per_K2_per_mol_of_atoms": 2.15, "density_g_per_cm3": 7.54, "volume_Å3_per_atom": 33.79, "magnetic_order": "ferromagnetic", "kind_of_order_is_decided_in_this_method": false, "net_moment_μB_per_formula_unit": 0.52, "formation_energy_with_spin_orbit_eV_per_atom": -0.477, "band_gap_with_spin_orbit_eV": 0.0, "states_at_fermi_level_with_spin_orbit_per_eV_per_atom": 0.9, "dimensions_of_bonding": 3, "is_polar": false, "nearest_neighbours_Å": {"La–Au": 3.08}, "neighbours": {"La1": "2 Au at 3.10 and 3.11 Å (136° apart) and 10 La at 3.80 to 4.01 Å", "La2": "3 Au (2 at 3.08 and 1 at 3.71 Å, the nearest two 93° apart) and 10 La at 3.80 to 4.06 Å", "Au": "8 La (6 at 3.08 to 3.11 and 2 at 3.71 Å)"}, "lowest_mixture_of_other_formulas": [{"formula": "La2Au", "space_group": "Pnma", "share_of_atoms": 0.75, "formation_energy_eV_per_atom": -0.632, "structure_is_from": "the Materials Project"}, {"formula": "La", "share_of_atoms": 0.25}], "energy_above_that_mixture_meV_per_atom": 17}, "notes_on_the_results": {"notes": ["Another structure of this formula, one from Alexandria in space group Cmcm, lies 3 meV per atom below the crystal, which counts as a tie, and its volume is about 5% smaller.", "The magnetic order is undecided, since the lowest states are too close to rank with confidence. DFT often gives a metal weak moments that the real one lacks, so this one's may not be real."]}, "run_times": {"relaxation_and_ground_state": ["The learned potential PET-MAD, first guess at the structure, which DFT may not use (16 atoms): 16 s on 4 vCPUs (AMD EPYC).", "Our DFT code, r²SCAN single point, 2 runs (16 atoms): 36 s (72 k-points, light settings) and 3.7 min (24 k-points, spin-polarised) on 4 vCPUs (Intel Xeon).", "Our DFT code, r²SCAN single point, 10 runs (16 atoms): from 27 s (180 k-points) to 5.7 min (72 k-points, spin-polarised, light settings) on 16 vCPUs (Intel Xeon), summing to 22 min.", "Our DFT code, r²SCAN relaxation, 2 runs (16 atoms, 72 k-points): 44 s (6 steps) and 2.8 min (spin-polarised, 7 steps) on 16 vCPUs (Intel Xeon).", "Our DFT code, r²SCAN single point with band energies (16 atoms, 180 k-points, bands at 107 k-points, spin-polarised): 2.6 min on 16 vCPUs (Intel Xeon).", "Our DFT code, r²SCAN single point with density of states (16 atoms, 54 k-points, 432-point k-mesh for the density of states, spin-polarised): 2.4 min on 16 vCPUs (Intel Xeon).", "Our DFT code, r²SCAN+SOC single point with density of states (16 atoms, 54 k-points, 432-point k-mesh for the density of states): 9.4 min on 16 vCPUs (Intel Xeon).", "Together these used 11 vCPU-hours."]}}